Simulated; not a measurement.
{"formula": "K3PO4", "space_group": "Pnma", "property": "band gap under pressure", "method": {"name": "r²SCAN, from cells of slightly less and more volume with the shape and atoms relaxed, at 0 K", "program": "dft", "known_error": "In our tests of r²SCAN on nine mostly stiff crystals without moments, the gap's dE/d ln V was on average 1.0 eV from the measured one and its dE/dP 7 meV per GPa, though a soft crystal's error per GPa can be many times that."}, "notes": ["The remaining notes are on the crystal's structure and ground state.", "The gap in r²SCAN is typically 20 to 30% too narrow, by our tests."], "structure": {"cell": {"a": 11.17, "b": 8.066, "c": 5.95}, "sites": [["K", "4c", 0.0686, 0.25, 0.1349], ["K", "8d", 0.1438, 0.0079, 0.6955], ["P", "4c", 0.385, 0.25, 0.7837], ["O", "4c", 0.2675, 0.25, 0.9227], ["O", "4c", 0.4922, 0.25, 0.9506], ["O", "8d", 0.1096, 0.5922, 0.1359]], "relaxed_in": "r²SCAN", "starting_structure": "a calculated one from the Materials Project"}, "values": {"gap_slope_with_pressure_meV_per_GPa": 116, "gap_slope_with_log_volume_eV": -4.95, "least_direct_gap_slope_with_log_volume_eV": -4.95, "hydrostatic_bulk_modulus_GPa": 42.7}, "ground_state": {"method": "r²SCAN", "program": "dft", "energy_above_hull_meV_per_atom": 0, "band_gap_eV": 4.76, "magnetic_order": "none"}, "notes_on_the_results": {"notes": ["With 2% less and more volume (steps of 0.02 in ln V), and the shape and atoms relaxed, the pressure changes by +0.90 and −0.81 GPa, which is a bulk modulus of 42.7 GPa. Each 1% of volume changes a by 0.29%, b by 0.39% and c by 0.32%.", "The r²SCAN gap changes by +99 meV when squeezed and by −99 meV when stretched, so dE/d ln V is −4.95 eV and dE/dP is 115.8 meV per GPa.", "The gap stays direct, so the least direct gap has nearly the same slope."]}, "run_times": {"this_property": ["r²SCAN relaxation in a fixed cell, 6 runs (32 atoms, 80 k-points): from 17 s (1 step) to 60 s (4 steps) on 16 vCPUs, summing to 2.9 min.", "r²SCAN single point with band energies, 3 runs (32 atoms, 16 k-points, bands at 33 k-points): 13 to 16 s each on 16 vCPUs, summing to 44 s.", "Together these used 59 vCPU-minutes."]}}